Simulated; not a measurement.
{"formula": "Pt5PbSi", "space_group": "P4/mmm", "property": "Seebeck coefficient against doping and temperature", "of": {"carriers": "holes"}, "method": {"name": "Boltzmann equation at a constant relaxation time, on r²SCAN's bands with spin–orbit coupling", "program": "The DFT code and BoltzTraP2 26.3.1", "known_error": "In our tests on six undoped semimetals at 300 K, it had the wrong sign in four, and missed the measured coefficients by 9 to 177 μV/K. In later tests with the DFT code on ScAs and WSi₂, whose bands overlap by over 1 eV, it had the right signs, and missed their small coefficients by up to 7 μV/K. Our only test on a doped crystal whose bands overlap by over 0.1 eV in r²SCAN was Cu₃SbSe₄, which is really a semiconductor, and there it missed measured coefficients by up to 340 μV/K."}, "notes": ["Each mass is that of one parabolic band with as many holes and the same conductivity or Seebeck coefficient. Those are of the holes alone, and count the undoped crystal's own among them.", "The values without an axis are for grains of all orientations side by side.", "While one sign of carrier conducts, the coefficient depends on how the relaxation time changes with energy, and not on its length. The second set of values has scattering in proportion to the density of states, which in doped crystals missed measurements by more, nearly always falling short, and sometimes had the wrong sign. Among undoped semimetals it had the measured sign in CoSi, NbP, NbAs, TaAs and ScAs, but on r²SCAN's bands not in Fe₂VAl.", "Doping only moves the Fermi level in the static crystal's bands, which is crude at 10²¹ per cm³. Phonon drag and polarons are left out, and whether the crystal can be so doped or so heated isn't calculated."], "caution": "Some of these results are doubtful; see the notes after them.", "values": {"net_doping_per_cm3": [1e+18, 1e+19, 1e+20, 1e+21], "seebeck_coefficient_microvolt_per_K": {"300 K": [-5, -5, -5, -2], "600 K": [-8, -8, -7, -1], "900 K": [-10, -10, -9, 1]}, "seebeck_coefficient_with_scattering_by_density_of_states_microvolt_per_K": {"300 K": [-2, -2, -1, 5], "600 K": [-1, -1, -1, -5], "900 K": [-7, -7, -7, -14]}, "seebeck_coefficient_by_axis_microvolt_per_K": {"a": {"300 K": [8, 8, 8, 9], "600 K": [15, 15, 15, 19], "900 K": [18, 18, 20, 28]}, "c": {"300 K": [-20, -20, -21, -24], "600 K": [-36, -36, -37, -40], "900 K": [-48, -48, -48, -49]}}, "conductivity_over_relaxation_time_1e18_per_ohm_m_s": {"300 K": [130, 130, 130, 120], "600 K": [130, 130, 130, 130], "900 K": [130, 130, 130, 130]}, "conductivity_over_relaxation_time_by_axis_1e18_per_ohm_m_s": {"a": {"300 K": [110, 110, 110, 120], "600 K": [110, 110, 110, 120], "900 K": [110, 110, 120, 130]}, "c": {"300 K": [170, 170, 170, 120], "600 K": [170, 170, 170, 130], "900 K": [170, 170, 170, 140]}}, "undoped_seebeck_coefficient_microvolt_per_K": {"300 K": -5, "600 K": -8, "900 K": -10}, "undoped_seebeck_coefficient_with_scattering_by_density_of_states_microvolt_per_K": {"300 K": -2, "600 K": -1, "900 K": -7}, "undoped_seebeck_coefficient_by_axis_microvolt_per_K": {"a": {"300 K": 8, "600 K": 15, "900 K": 18}, "c": {"300 K": -20, "600 K": -36, "900 K": -48}}, "undoped_conductivity_over_relaxation_time_1e18_per_ohm_m_s": {"300 K": 130, "600 K": 130, "900 K": 130}, "undoped_conductivity_over_relaxation_time_by_axis_1e18_per_ohm_m_s": {"a": {"300 K": 110, "600 K": 110, "900 K": 110}, "c": {"300 K": 170, "600 K": 170, "900 K": 170}}, "undoped_carriers_of_each_sign_per_cm3": {"300 K": 1.1e+21, "600 K": 1.1e+21, "900 K": 1.2e+21}, "fermi_level_below_the_valence_band_top_eV": {"300 K": [0.97, 0.97, 0.98, 1.07], "600 K": [0.97, 0.97, 0.98, 1.07], "900 K": [0.97, 0.97, 0.98, 1.06]}, "conductivity_mass_in_electron_masses": {"300 K": [0.46, 0.46, 0.46, 0.52], "600 K": [0.47, 0.47, 0.48, 0.53], "900 K": [0.5, 0.5, 0.51, 0.57]}, "seebeck_mass_in_electron_masses": {"300 K": [0.73, 0.73, 0.73, 0.72], "600 K": [0.74, 0.74, 0.74, 0.81], "900 K": [0.78, 0.78, 0.79, 0.91]}, "highest_power_factor_over_relaxation_time_1e10_W_per_m_K2_s": {"900 K": 0.021}, "doping_at_that_power_factor_per_cm3": {"900 K": 1e+21}, "seebeck_coefficient_at_that_power_factor_microvolt_per_K": {"900 K": 1}, "overlap_of_these_bands_eV": 1.3}, "structure": {"cell": {"a": 3.994, "c": 7.219}, "sites": [["Pt", "1a", 0, 0, 0], ["Pt", "4i", 0, 0.5, 0.3033], ["Pb", "1c", 0.5, 0.5, 0], ["Si", "1b", 0, 0, 0.5]], "relaxed_in": "r²SCAN", "starting_structure": "a calculated one from the Materials Project"}, "ground_state": {"method": "r²SCAN", "program": "dft", "energy_above_hull_meV_per_atom": 16, "magnetic_order": "none"}, "notes_on_the_results": {"notes": ["The undoped crystal's own electrons and holes change the coefficient by 10 μV/K or more up to 10²¹ per cm³ at 300 K, up to 10²¹ at 600 K and up to 10²¹ at 900 K, and the second set's often at heavier doping and lower temperature too. Those values, of which some even have their sign reversed, hang on the overlap, and on giving electrons and holes the same relaxation time. HSE06 gives these bands no gap.", "The bands have an overlap of 1.30 eV, against an overlap of 1.41 eV without spin–orbit coupling. A narrow gap or an overlap can change much with the method, and these results with it.", "Within 0.3 eV of their top, the valence bands have maxima at Z (one valley). Valleys with a barrier of under 15 meV between them count as one.", "BoltzTraP2 interpolated the bands from 812 k-points that symmetry leaves distinct, and misses further points in and around the overlap by about 3 meV.", "If the real crystal has a gap, even HSE06 may leave it too narrow or closed, since the structure was relaxed without one, which can move the bonds that set it.", "The undoped values hang on the overlap, and the coefficient above all on the assumption that electrons and holes have the same relaxation time.", "The highest power factor is sought among the dopings of 10¹⁷ to 10²¹ per cm³ that give the coefficient the carriers' own sign, and leave the Fermi level within 0.5 eV of the overlap. At 900 K it is still rising at one of those limits. At 300 and 600 K there is no such doping. At 900 K its coefficient is under 100 μV/K in size, so the carriers' own conduction of heat would leave a poor thermoelectric."]}, "run_times": {"this_property": ["r²SCAN+SOC single point with band energies, 4 runs (7 atoms, 432 k-points): from 13 s (bands at 50 k-points) to 30 s (bands at 262 k-points) on 16 vCPUs (AMD EPYC), summing to 1.7 min.", "BoltzTraP2, band interpolation and Boltzmann transport (7 atoms, 11 bands, 812 irreducible k-points): 27 s on 4 vCPUs (Intel Xeon).", "BoltzTraP2, band interpolation and search for valleys (7 atoms, 11 bands, 812 irreducible k-points): 21 s on 4 vCPUs (Intel Xeon).", "Together these used 31 vCPU-minutes."]}}